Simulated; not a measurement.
{"formula": "C14H14CoN2O4", "space_group": "P-1", "property": "refractive index and optical absorption", "method": {"name": "r²SCAN+rVV10 by independent particles, moved to HSE06's gap, without excitons, local fields, phonons or spin–orbit coupling", "program": "dft", "known_error": "We have no test on magnets, and in our tests on 54 other crystals with direct gaps over 1.2 eV, it missed the refractive index measured below the gap by 3% on average."}, "notes": ["The onsets share the error of HSE06's gap. In our tests on 44 magnetic insulators of 3d metals, HSE06 missed the measured gap, mostly an edge of absorption, by 0.7 eV on average, and was usually too wide.", "The remaining notes are on the crystal's structure and ground state.", "Without a U, the gap in r²SCAN+rVV10 of a compound with moments on an open d shell can be several times too narrow.", "r²SCAN+rVV10 can choose the wrong magnetic order, or give one to a crystal that really has none."], "caution": "Some of these results are doubtful; see the notes after them.", "values": {"refractive_index_at_long_wavelengths": 1.75, "electronic_permittivity": 3.07, "refractive_index_at_589_nm": 1.82, "refractive_index_at_589_nm_by_polarisation": {"at 42° from a": 1.56, "at 50° from b": 1.8, "at 46° from c": 2.06}, "birefringence_at_long_wavelengths": 0.384, "birefringence_at_589_nm": 0.499, "abbe_number": 11, "onset_of_direct_absorption_at_1_per_μm_eV": 3.03, "onset_above_band_gap_eV": 0.13, "onset_of_direct_absorption_at_10_per_μm_eV": 3.11, "direct_absorption_at_589_nm_per_μm": 0, "efficiency_of_an_ideal_solar_cell_0.5_μm_thick_by_direct_absorption_percent": 4.1}, "structure": {"cell": {"a": 7.8, "b": 8.944, "c": 10.484, "alpha": 109.18, "beta": 99.83, "gamma": 99.99}, "sites": [["N", "2i", 0.158, 0.176, 0.3344], ["N", "2i", 0.1712, 0.7969, 0.9698], ["H", "2i", -0.0183, 0.6262, 0.9964], ["H", "2i", 0.0382, 0.5951, 0.2235], ["H", "2i", 0.0323, 0.9752, 0.6209], ["H", "2i", 0.0439, 0.7678, 0.4014], ["H", "2i", 0.3131, 0.3641, 0.8852], ["H", "2i", 0.3418, 0.3474, 0.3042], ["H", "2i", 0.3489, 0.5725, 0.5186], ["H", "2i", 0.3647, 0.7453, 0.7034], ["H", "2i", 0.3655, 0.9449, 0.9227], ["H", "2i", 0.3454, 0.1199, 0.6165], ["H", "2i", 0.4199, 0.4162, 0.0649], ["H", "2i", 0.4777, 0.2657, 0.9339], ["H", "2i", 0.4888, 0.8356, 0.4731], ["H", "2i", 0.4927, 0.6897, 0.3137], ["Co", "2i", 0.1672, 0.984, 0.155], ["C", "2i", 0.0458, 0.266, 0.5387], ["C", "2i", 0.0513, 0.148, 0.4159], ["C", "2i", 0.0534, 0.5227, 0.8031], ["C", "2i", 0.0635, 0.6466, 0.927], ["C", "2i", 0.1559, 0.4239, 0.5826], ["C", "2i", 0.1607, 0.5523, 0.7153], ["C", "2i", 0.2261, 0.1855, 0.9717], ["C", "2i", 0.2604, 0.3279, 0.3741], ["C", "2i", 0.2629, 0.4531, 0.4948], ["C", "2i", 0.2749, 0.7084, 0.7615], ["C", "2i", 0.2762, 0.8247, 0.8873], ["C", "2i", 0.3669, 0.3178, 0.9633], ["C", "2i", 0.388, 0.887, 0.293], ["C", "2i", 0.4844, 0.1793, 0.6287], ["O", "2i", 0.0948, 0.1108, 0.8674], ["O", "2i", 0.2215, 0.8452, 0.2845], ["O", "2i", 0.2499, 0.1572, 0.0824], ["O", "2i", 0.4446, 0.9816, 0.2343]], "relaxed_in": "r²SCAN+rVV10", "starting_structure": "a measured one from the Crystallography Open Database"}, "ground_state": {"method": "r²SCAN+rVV10", "program": "dft", "energy_above_hull_meV_per_atom": 165, "magnetic_order": "antiferromagnetic"}, "notes_on_the_results": {"notes": ["Every transition is moved up by 1.73 eV, which makes the least direct gap 2.94 eV, as in HSE06. The band gap in HSE06 is 2.91 eV, and without phonons nothing is absorbed between the two.", "The transition across r²SCAN+rVV10's least direct gap is forbidden or nearly so: its Kane energy 2|p|²/m is under 0.01 eV. The first transition at that point whose mean Kane energy is 1 eV or more lies 2.65 eV higher.", "Some polarisation reaches 1 per μm at 2.99 eV, and each has done so by 3.76 eV. But they don't all reach it at once until 5.06 eV.", "Up to 10 eV, the mean ε₂, smoothed by 0.1 eV, has 6 peaks, of which the lowest in energy and the most prominent are 2.1 at 3.2 eV, 3.5 at 5.7 eV, 2.6 at 6.8 eV and 2.7 at 7.5 eV.", "Sunlight (AM1.5G) offers 2.4 mA/cm² above the band gap of 2.91 eV, of which a film 500 nm thick on a mirror, with no reflection at its front, absorbs 1.7. With only the radiative loss of a perfect absorber with that gap, a film's efficiency would be 4.1%. That is as uncertain as the absorption near the edge.", "The shift exceeds the gap that it corrects, so the strength of the absorption near the edge is uncertain. Where that absorption is strong, the index is uncertain too, even at long wavelengths. In a magnet one shift for all transitions is crude, and those within an ion's own shell, which colour many such crystals, are missing. Local fields would lower the index and the absorption most for light polarised perpendicular to its chains.", "The remaining notes are on the crystal's structure and ground state.", "Its volume ends 5% smaller than in the measured structure from which it began. The calculation leaves out thermal and zero-point expansion."]}, "run_times": {"this_property": ["HSE06 single point with band energies (140 atoms, 4 k-points, bands at 1 k-point, spin-polarised): 2.0 min on 32 vCPUs (AMD EPYC).", "r²SCAN+rVV10 single point with independent-particle optics (140 atoms, 48 k-points, 12-point k-mesh for the optics, 588 bands, k·p interpolation between the k-points, spin-polarised): 7.5 min on 16 vCPUs (AMD EPYC).", "r²SCAN+rVV10 single point with independent-particle optics (140 atoms, 48 k-points, 1 k-point for the optics, 185 empty bands, spin-polarised): 26 min on 16 vCPUs (AMD EPYC).", "Together these used 10 vCPU-hours."]}}